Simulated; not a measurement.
{"formula": "C13H15AlN2", "space_group": "P-1", "property": "band gap", "method": {"name": "HSE06, without phonons or spin–orbit coupling, but for the values that name the coupling", "program": "dft", "known_error": ""}, "notes": ["HSE06's band edges were sought on its k-mesh, at points where the ground state's bands lie at or near their edges, and where its own levels pointed to a narrower gap. So a place that symmetry doesn't fix is usually taken from those bands, and is only rough.", "Coordinates of k are in the reciprocal axes of the conventional cell."], "values": {"band_gap_eV": 2.84, "gap_type": "indirect", "valence_top_at": "zone-boundary point k = (0.5, −0.5, 0)", "conduction_bottom_at": "zone-boundary point k = (0.5, 0, −0.5)", "least_direct_gap_eV": 2.92, "least_direct_gap_at": "near k = (−0.55, 0.33, 0.29)", "band_gap_with_spin_orbit_eV": 2.84}, "structure": {"cell": {"a": 7.855, "b": 8.55, "c": 9.358, "alpha": 107.18, "beta": 109.04, "gamma": 91.71}, "sites": [["N", "2i", 0.0387, 0.2095, 0.0287], ["N", "2i", 0.1704, 0.0257, 0.8701], ["H", "2i", 0.0113, 0.6984, 0.6948], ["H", "2i", 0.0235, 0.3785, 0.8251], ["H", "2i", 0.1281, 0.2889, 0.5929], ["H", "2i", 0.157, 0.5371, 0.5423], ["H", "2i", 0.2089, 0.0758, 0.2944], ["H", "2i", 0.2595, 0.022, 0.5412], ["H", "2i", 0.2987, 0.6261, 0.834], ["H", "2i", 0.2797, 0.8604, 0.7258], ["H", "2i", 0.3186, 0.4285, 0.0583], ["H", "2i", 0.3893, 0.9552, 0.3123], ["H", "2i", 0.42, 0.6761, 1.0391], ["H", "2i", 0.4072, 0.721, 0.5395], ["H", "2i", 0.3984, 0.1327, 0.2537], ["H", "2i", 0.4749, 0.7934, 0.9321], ["H", "2i", 0.4827, 0.6622, 0.2939], ["Al", "2i", 0.2018, 0.8884, 0.0145], ["C", "2i", 0.0835, 0.2658, 0.8002], ["C", "2i", 0.099, 0.1689, 0.8995], ["C", "2i", 0.0937, 0.383, 0.3005], ["C", "2i", 0.1414, 0.2151, 0.6713], ["C", "2i", 0.1344, 0.3482, 0.1595], ["C", "2i", 0.1896, 0.5158, 0.4347], ["C", "2i", 0.2141, 0.0671, 0.6416], ["C", "2i", 0.2249, 0.9764, 0.7429], ["C", "2i", 0.2776, 0.4525, 0.1615], ["C", "2i", 0.308, 0.0253, 0.2405], ["C", "2i", 0.3289, 0.6195, 0.434], ["C", "2i", 0.3597, 0.73, 0.9446], ["C", "2i", 0.3719, 0.5854, 0.2964]], "relaxed_in": "r²SCAN+rVV10", "starting_structure": "a measured one from the Crystallography Open Database"}, "ground_state": {"method": "r²SCAN+rVV10", "program": "dft", "energy_above_hull_meV_per_atom": 198, "band_gap_eV": 2.08, "magnetic_order": "none"}, "notes_on_the_results": {"notes": ["Spin–orbit coupling doesn't change the gap in r²SCAN on this structure, and so is taken not to change HSE06's.", "The remaining notes are on the crystal's structure and ground state.", "Its volume ends 6% smaller than in the measured structure from which it began. The calculation leaves out thermal and zero-point expansion."]}, "run_times": {"this_property": ["HSE06 single point with band energies (62 atoms, 18 k-points, bands at 7 k-points): 25 s on 32 vCPUs (AMD EPYC).", "r²SCAN single point, 2 runs (62 atoms): 6 s (18 k-points) and 18 s (80 k-points) on 16 vCPUs (AMD EPYC).", "r²SCAN single point with band energies, 3 runs (62 atoms, 18 k-points): from 7 s (bands at 15 k-points) to 15 s (bands at 59 k-points) on 16 vCPUs (AMD EPYC), summing to 36 s.", "r²SCAN+SOC single point with band energies (62 atoms, 18 k-points, with a search for the band edges over many further k-points): 23 s on 16 vCPUs (AMD EPYC).", "Together these used 35 vCPU-minutes.", "Of these, the runs added for a study of the band edges with spin–orbit coupling (methods run: r²SCAN, r²SCAN+SOC) used 22 vCPU-minutes.", "A calculation may also rest on runs that weren't added for it."]}}